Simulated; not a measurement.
{"series": "Ions by the loss of NEtMe from S(NEtMe)X, in the gas", "what_changes": "the ligand X", "about": "These values are gathered from the members' own records, and the series may have further members that aren't given here. A pair of members is compared in the methods that have both. The methods disagree on it if two put it in opposite orders, each by more than any stated margin, and it's otherwise too close to tell if one is within that margin. Signs are counted likewise. A percentage is null where the mean size is within the margin. Agreement between methods doesn't show that they're right.", "quantities": [{"quantity": "the threshold at 0 K of dissociative attachment, with the electron on what is lost, in eV", "methods_and_checks": ["A threshold is the least energy that an electron has to bring for the parts at rest, with no barrier or resonance calculated, and a negative one means that the step gives out energy. Single points in PySCF, in a triple-zeta basis with diffuse functions (quadruple zeta for CCSD(T)), on ωB97X-D3(BJ) structures, with a shared spin–orbit shift and, unless the value is vertical, zero-point energy. A member may never have been made. Each ion has the lowest form that any start reached. Other isomers weren't searched for, and may lie lower. Thresholds of attachment aren't checked against measurements."], "members": [{"member": "e⁻ + SH(NEtMe) → SH + NEtMe⁻ (X = H)", "ωB97M-V": 1.94, "PBE0-D3(BJ)": 1.92, "r²SCAN-D4": 1.74, "B2GP-PLYP-D3(BJ)": 1.86, "CCSD(T)": 1.88}, {"member": "e⁻ + S(NHMe)(NEtMe) → S(NHMe) + NEtMe⁻ (X = NHMe, methylamido)", "ωB97M-V": 1.54, "PBE0-D3(BJ)": 1.51, "r²SCAN-D4": 1.32, "B2GP-PLYP-D3(BJ)": 1.47, "CCSD(T)": 1.53}, {"member": "e⁻ + S(NEtMe)2 → S(NEtMe) + NEtMe⁻ (X = NEtMe, ethylmethylamido)", "ωB97M-V": 1.46, "PBE0-D3(BJ)": 1.42, "r²SCAN-D4": 1.23, "B2GP-PLYP-D3(BJ)": 1.38, "CCSD(T)": 1.45}], "agreement": {"margin": 0.05, "all methods": {"on_each_member's_sign": {"agree": 3, "disagree": 0}, "on_each_pair's_order": {"agree": 3, "disagree": 0}}, "PBE0-D3(BJ) against ωB97M-V": {"on_each_member's_sign": {"agree": 3, "disagree": 0}, "on_each_pair's_order": {"agree": 3, "disagree": 0}, "mean_difference": -0.03, "mean_absolute_difference_as_percent_of_the_mean_size": 1.8, "mean_absolute_difference_in_changes_between_members_as_percent_of_their_mean_size": 4.2}, "r²SCAN-D4 against ωB97M-V": {"on_each_member's_sign": {"agree": 3, "disagree": 0}, "on_each_pair's_order": {"agree": 3, "disagree": 0}, "mean_difference": -0.217, "mean_absolute_difference_as_percent_of_the_mean_size": 13.2, "mean_absolute_difference_in_changes_between_members_as_percent_of_their_mean_size": 6.3}, "B2GP-PLYP-D3(BJ) against ωB97M-V": {"on_each_member's_sign": {"agree": 3, "disagree": 0}, "on_each_pair's_order": {"agree": 3, "disagree": 0}, "mean_difference": -0.0767, "mean_absolute_difference_as_percent_of_the_mean_size": 4.7, "mean_absolute_difference_in_changes_between_members_as_percent_of_their_mean_size": 2.1}, "CCSD(T) against ωB97M-V": {"on_each_member's_sign": {"agree": 3, "disagree": 0}, "on_each_pair's_order": {"agree": 3, "disagree": 0}, "mean_difference": -0.0267, "mean_absolute_difference_as_percent_of_the_mean_size": 1.6, "mean_absolute_difference_in_changes_between_members_as_percent_of_their_mean_size": 10.4}}}, {"quantity": "the threshold at 0 K of dissociative ionisation, in eV", "methods_and_checks": ["A threshold is the least energy that an electron has to bring for the parts at rest, with no barrier or resonance calculated, and a negative one means that the step gives out energy. Single points in PySCF, in a triple-zeta basis with diffuse functions (quadruple zeta for CCSD(T)), on ωB97X-D3(BJ) structures, with a shared spin–orbit shift and, unless the value is vertical, zero-point energy. A member may never have been made. Each ion has the lowest form that any start reached. Other isomers weren't searched for, and may lie lower. The check that follows covers only the members that are marked as within it. On 16 measured thresholds of dissociative ionisation (of halomethanes, three hydrides and three carbonyls), ωB97M-V is off by a mean of 0.25 eV (2.1%), which passes the limit of 3% that was set beforehand, as do its trends."], "members": [{"member": "e⁻ + SH(NEtMe) → SH⁺ + NEtMe + 2 e⁻ (X = H)", "ωB97M-V": 12.9, "PBE0-D3(BJ)": 12.77, "r²SCAN-D4": 12.62, "B2GP-PLYP-D3(BJ)": 12.72, "CCSD(T)": 12.85}, {"member": "e⁻ + S(NHMe)(NEtMe) → S(NHMe)⁺ + NEtMe + 2 e⁻ (X = NHMe, methylamido)", "ωB97M-V": 10.21, "PBE0-D3(BJ)": 10.27, "r²SCAN-D4": 10.09, "B2GP-PLYP-D3(BJ)": 10.17, "CCSD(T)": 10.2}, {"member": "e⁻ + S(NEtMe)2 → S(NEtMe)⁺ + NEtMe + 2 e⁻ (X = NEtMe, ethylmethylamido)", "ωB97M-V": 9.58, "PBE0-D3(BJ)": 9.58, "r²SCAN-D4": 9.36, "B2GP-PLYP-D3(BJ)": 9.5, "CCSD(T)": 9.56}], "agreement": {"margin": 0.05, "all methods": {"on_each_member's_sign": {"agree": 3, "disagree": 0}, "on_each_pair's_order": {"agree": 3, "disagree": 0}}, "PBE0-D3(BJ) against ωB97M-V": {"on_each_member's_sign": {"agree": 3, "disagree": 0}, "on_each_pair's_order": {"agree": 3, "disagree": 0}, "mean_difference": -0.0233, "mean_absolute_difference_as_percent_of_the_mean_size": 0.6, "mean_absolute_difference_in_changes_between_members_as_percent_of_their_mean_size": 5.7}, "r²SCAN-D4 against ωB97M-V": {"on_each_member's_sign": {"agree": 3, "disagree": 0}, "on_each_pair's_order": {"agree": 3, "disagree": 0}, "mean_difference": -0.207, "mean_absolute_difference_as_percent_of_the_mean_size": 1.9, "mean_absolute_difference_in_changes_between_members_as_percent_of_their_mean_size": 4.8}, "B2GP-PLYP-D3(BJ) against ωB97M-V": {"on_each_member's_sign": {"agree": 3, "disagree": 0}, "on_each_pair's_order": {"agree": 3, "disagree": 0}, "mean_difference": -0.1, "mean_absolute_difference_as_percent_of_the_mean_size": 0.9, "mean_absolute_difference_in_changes_between_members_as_percent_of_their_mean_size": 4.2}, "CCSD(T) against ωB97M-V": {"on_each_member's_sign": {"agree": 3, "disagree": 0}, "on_each_pair's_order": {"agree": 3, "disagree": 0}, "mean_difference": -0.0267, "mean_absolute_difference_as_percent_of_the_mean_size": 0.2, "mean_absolute_difference_in_changes_between_members_as_percent_of_their_mean_size": 1.2}}}, {"quantity": "the threshold at 0 K of dissociative attachment, with the electron on what remains, in eV", "methods_and_checks": ["A threshold is the least energy that an electron has to bring for the parts at rest, with no barrier or resonance calculated, and a negative one means that the step gives out energy. Single points in PySCF, in a triple-zeta basis with diffuse functions (quadruple zeta for CCSD(T)), on ωB97X-D3(BJ) structures, with a shared spin–orbit shift and, unless the value is vertical, zero-point energy. A member may never have been made. Each ion has the lowest form that any start reached. Other isomers weren't searched for, and may lie lower. Thresholds of attachment aren't checked against measurements."], "members": [{"member": "e⁻ + SH(NEtMe) → SH⁻ + NEtMe (X = H)", "ωB97M-V": 0.24, "PBE0-D3(BJ)": 0.22, "r²SCAN-D4": 0.04, "B2GP-PLYP-D3(BJ)": 0.25, "CCSD(T)": 0.26}, {"member": "e⁻ + S(NHMe)(NEtMe) → S(NHMe)⁻ + NEtMe (X = NHMe, methylamido)", "ωB97M-V": 1.02, "PBE0-D3(BJ)": 1.04, "r²SCAN-D4": 0.85, "B2GP-PLYP-D3(BJ)": 1.02, "CCSD(T)": 1.01}, {"member": "e⁻ + S(NEtMe)2 → S(NEtMe)⁻ + NEtMe (X = NEtMe, ethylmethylamido)", "ωB97M-V": 0.81, "PBE0-D3(BJ)": 0.83, "r²SCAN-D4": 0.62, "B2GP-PLYP-D3(BJ)": 0.81, "CCSD(T)": 0.79}], "agreement": {"margin": 0.05, "all methods": {"on_each_member's_sign": {"agree": 2, "disagree": 0, "too_close_to_tell": 1}, "on_each_pair's_order": {"agree": 3, "disagree": 0}}, "PBE0-D3(BJ) against ωB97M-V": {"on_each_member's_sign": {"agree": 3, "disagree": 0}, "on_each_pair's_order": {"agree": 3, "disagree": 0}, "mean_difference": 0.00667, "mean_absolute_difference_as_percent_of_the_mean_size": 2.9, "mean_absolute_difference_in_changes_between_members_as_percent_of_their_mean_size": 5.1}, "r²SCAN-D4 against ωB97M-V": {"on_each_member's_sign": {"agree": 2, "disagree": 0, "too_close_to_tell": 1}, "on_each_pair's_order": {"agree": 3, "disagree": 0}, "mean_difference": -0.187, "mean_absolute_difference_as_percent_of_the_mean_size": 27.1, "mean_absolute_difference_in_changes_between_members_as_percent_of_their_mean_size": 3.8}, "B2GP-PLYP-D3(BJ) against ωB97M-V": {"on_each_member's_sign": {"agree": 3, "disagree": 0}, "on_each_pair's_order": {"agree": 3, "disagree": 0}, "mean_difference": 0.00333, "mean_absolute_difference_as_percent_of_the_mean_size": 0.5, "mean_absolute_difference_in_changes_between_members_as_percent_of_their_mean_size": 1.3}, "CCSD(T) against ωB97M-V": {"on_each_member's_sign": {"agree": 3, "disagree": 0}, "on_each_pair's_order": {"agree": 3, "disagree": 0}, "mean_difference": -0.00333, "mean_absolute_difference_as_percent_of_the_mean_size": 2.4, "mean_absolute_difference_in_changes_between_members_as_percent_of_their_mean_size": 5.1}}}]}